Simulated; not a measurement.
{"material": "amorphous SiO₂/largely crystalline HfO₂ with an oxide layer of 75% Ge and 25% Th", "family": "dipole layers between amorphous silica and largely crystalline hafnia", "design": {"dopant": "Ge", "codopant": "Th", "share": 25}, "added_cations_1e14_per_cm2": {"Ge": 5.44, "Th": 1.81}, "method": "Learned potentials made this structure. NEP89 quenched the two films, and PET-MAD relaxed them, and then, with every mass set to 25 u, melted the middle of the stack at 5000 K, held it at 3200 K for 4.5 ps, cooled it to 1400 K in 9 ps and then to 100 K, and relaxed it. r²SCAN at 500 eV (PAW, Γ point, dipole correction) then relaxed it for up to 12 steps, towards 0.12 eV/Å. Atoms tagged 0 stayed where the potentials put them, and those tagged 2 moved as one body. The undoped stacks' and crystalline oxides' values were calculated beforehand in the DFT code, with the same PAW files. A threshold shift is the vacuum step of a blank, which is the same stack with a layer of HfO₂, less this stack's.", "check_against_measurements": "This method missed its check: for six elements, differences between mean shifts were 0.32 V off, where 0.25 was allowed and predicting no change gives 0.44. That supports a large change's direction, and not its size. The other quantities are unchecked. No measured shift was compared for Ge. No measured shift was compared for Th.", "limits": "There is no silicon channel, gate metal or fixed charge, and the layer was put at the interface by hand. The potentials have no explicit long-range electrostatics. PET-MAD's energies favour large dipoles more than r²SCAN's do, so it probably exaggerates differences between layers. The slab's free faces can set its gap. The melt's height is fixed by an assumed volume for each oxide, which the added thickness mostly repeats.", "note": "This is one small glass. Its step scatters from glass to glass by 0.6 to 1.2 V, depending on the layer, so only the mean of many is a prediction. A state's shares are as the DFT code divides it among the atoms, and another division would give other shares.", "zero_of_the_shifts": "The blank only adds HfO₂ to HfO₂, which should shift nothing, yet its vacuum step lies 0.26 ± 0.05 V from that of the stack with no layer, for an unknown cause. So the zero of these shifts is unsure by about that much, and those from the blank were mostly more negative than the measured ones. This layer's mean shift is negative from the blank and positive from the stack with no layer, so the calculation doesn't show which way it moves a threshold.", "threshold_shift_of_all_cells_V": {"mean": -0.106, "standard_error": 0.07, "cells": 124, "mean_from_the_stack_with_no_layer": 0.166}, "r2SCAN": {"vacuum_step_hafnia_less_silica_eV": -1.691, "slab_gap_eV": 4.092, "highest_filled_state_shares": {"Si": 0.0, "O": 0.95, "Hf": 0.05, "Ge": 0.0, "Th": 0.0}, "lowest_empty_state_shares": {"Si": 0.02, "O": 0.58, "Hf": 0.1, "Ge": 0.26, "Th": 0.03}, "threshold_shift_V": -0.33, "largest_force_left_eV_per_angstrom": 0.115, "dopants": {"Ge": {"effective_coordination_number": 4.1, "oxygen_bond_angstrom": 1.771, "share_of_its_oxygens_on_Si": 0.41, "share_of_its_oxygens_on_Hf": 0.5}, "Th": {"effective_coordination_number": 6.11, "oxygen_bond_angstrom": 2.355, "share_of_its_oxygens_on_Si": 0.18, "share_of_its_oxygens_on_Hf": 0.73}}, "Si_O_Si_bridges": 43, "oxygens_on_one_Si": 10, "O_O_bonds": 0}, "structure_from_the_learned_potentials": {"cell_angstrom": [10.5, 10.5, 29.0], "elements": "Si O O Si O O Si O O O O O O O O O O O Si Si O Si O O O O Si Si O O Si O O Si Si O Si O Si Si O O O O Si Si O O O O O O O Si Si O O O Si Si Si O O Si O O O Si O O O Si O Hf Hf O Hf O O O Hf O O Hf O O O O O O Hf Hf Hf O O O O Hf O Hf Hf O O Hf Hf O O Hf O Hf Hf O Hf O Hf O Hf O O O O O Hf O O Hf O O O Hf O O O O O O O O O O O Hf O Hf Ge O Ge Ge O O Ge O O O Th O Ge O O O Th O O O Ge O O O", "tags": "110110010111001001101111011001000100010100000111100100100011011010001010111222122112212221121211222211121221122221121111221122121121211221221112111111111111111111111111", "positions_angstrom": [[3.159, 8.349, 10.261], [3.366, 6.929, 9.486], [6.627, 9.704, 5.269], [9.39, 1.796, 11.944], [8.871, 6.19, 11.53], [6.718, 4.893, 7.462], [4.509, 2.993, 8.176], [5.904, 2.878, 8.978], [7.6, 8.615, 7.56], [8.298, 1.954, 18.188], [4.237, 0.293, 14.201], [6.935, 9.721, 10.168], [5.556, 5.339, 5.125], [1.045, 4.351, 5.786], [4.015, 9.608, 9.665], [8.348, 3.036, 8.126], [1.243, 9.675, 5.4], [7.313, 4.685, 10.087], [10.252, 5.854, 10.734], [0.204, 8.68, 6.176], [3.747, 8.016, 11.749], [7.309, 10.012, 11.727], [1.674, 9.574, 14.814], [0.082, 6.921, 9.582], [4.457, 6.346, 7.245], [8.688, 0.35, 11.867], [5.808, 0.607, 13.988], [7.862, 9.688, 6.345], [9.864, 2.401, 6.089], [10.039, 4.532, 9.85], [4.021, 10.445, 8.285], [7.293, 3.114, 5.677], [2.915, 6.08, 5.152], [0.453, 3.226, 9.691], [3.371, 5.82, 8.308], [4.822, 3.277, 6.596], [7.117, 3.914, 8.706], [9.288, 9.088, 9.732], [1.555, 5.878, 6.042], [7.378, 6.111, 10.848], [3.652, 4.265, 8.725], [3.831, 10.454, 5.165], [1.917, 5.953, 7.623], [3.85, 1.557, 8.375], [6.113, 4.17, 6.124], [0.819, 3.04, 13.751], [6.162, 6.265, 11.896], [1.038, 5.661, 11.722], [6.115, 0.355, 12.425], [1.891, 1.73, 6.018], [5.171, 9.845, 7.304], [10.033, 2.092, 10.456], [8.015, 0.734, 6.834], [0.844, 2.901, 6.522], [2.202, 4.498, 11.735], [9.223, 9.119, 5.667], [2.683, 10.059, 7.45], [0.941, 3.118, 8.136], [0.245, 8.492, 9.327], [7.784, 8.684, 9.209], [2.395, 0.167, 5.963], [1.824, 3.46, 10.541], [3.064, 4.702, 16.854], [8.362, 2.306, 6.655], [1.598, 8.872, 10.164], [4.749, 7.971, 5.246], [0.517, 7.113, 5.784], [4.431, 6.442, 5.631], [7.318, 7.216, 9.673], [0.293, 8.938, 7.783], [8.319, 2.832, 12.654], [5.069, 9.499, 5.704], [10.363, 0.245, 16.6], [6.776, 2.008, 19.733], [4.073, 3.817, 18.51], [3.804, 9.184, 22.055], [4.921, 7.435, 22.344], [6.286, 0.432, 23.816], [0.565, 8.477, 17.955], [3.802, 5.689, 22.056], [4.919, 0.434, 22.342], [7.756, 7.568, 19.625], [0.172, 1.807, 12.957], [7.585, 9.178, 23.445], [3.804, 2.186, 22.054], [10.37, 7.42, 20.207], [9.054, 5.681, 22.056], [6.33, 2.178, 21.858], [8.729, 0.428, 23.867], [0.598, 2.655, 17.84], [6.656, 9.293, 19.816], [2.336, 9.182, 23.449], [1.303, 5.758, 19.858], [3.48, 3.936, 23.868], [8.465, 1.772, 15.394], [5.135, 4.09, 20.216], [8.729, 3.927, 23.866], [4.919, 3.937, 22.342], [8.734, 7.43, 23.873], [7.581, 2.177, 23.442], [1.448, 8.991, 19.712], [7.396, 8.641, 12.637], [6.77, 10.089, 14.962], [2.333, 2.184, 23.444], [0.247, 8.676, 15.931], [1.037, 3.935, 23.818], [9.056, 9.178, 22.055], [9.297, 7.381, 18.351], [0.036, 5.573, 18.283], [10.173, 7.43, 22.347], [10.169, 3.929, 22.343], [1.084, 9.173, 21.865], [7.584, 5.679, 23.445], [0.561, 0.422, 20.027], [4.324, 0.435, 18.215], [3.485, 7.437, 23.875], [1.336, 2.253, 19.79], [6.349, 10.274, 17.945], [7.612, 3.98, 19.712], [5.203, 0.453, 20.158], [6.332, 9.176, 21.861], [6.292, 7.43, 23.818], [8.133, 0.408, 16.845], [4.154, 9.111, 16.491], [6.287, 3.933, 23.816], [2.333, 5.685, 23.448], [5.451, 2.323, 18.147], [1.08, 2.178, 21.86], [7.866, 5.806, 17.79], [9.134, 3.839, 18.437], [6.332, 5.68, 21.86], [9.327, 9.015, 14.584], [1.082, 5.678, 21.862], [10.372, 3.756, 20.162], [3.096, 9.727, 19.048], [3.48, 0.436, 23.866], [9.053, 2.177, 22.052], [2.753, 0.838, 16.622], [1.042, 7.429, 23.823], [1.038, 0.434, 23.817], [7.805, 0.327, 20.214], [6.379, 5.85, 19.654], [5.334, 7.502, 20.226], [10.17, 0.429, 22.343], [8.152, 5.701, 15.946], [7.114, 7.164, 15.299], [7.68, 8.574, 14.38], [4.496, 6.53, 12.377], [9.681, 6.765, 16.082], [1.856, 7.086, 15.907], [3.201, 10.072, 15.379], [8.661, 8.998, 17.29], [6.078, 2.156, 14.34], [2.488, 7.215, 19.636], [4.076, 6.759, 16.279], [9.231, 4.227, 16.455], [1.06, 1.483, 16.588], [5.156, 5.618, 18.055], [2.19, 3.594, 13.084], [10.466, 4.352, 14.082], [0.878, 5.022, 16.051], [3.664, 5.159, 11.665], [3.088, 1.945, 18.893], [7.325, 4.6, 14.789], [7.693, 2.924, 14.334], [1.309, 2.563, 15.246], [4.359, 6.593, 14.117], [2.449, 4.158, 19.699]]}, "structure_after_r2SCAN": {"cell_angstrom": [10.5, 10.5, 29.0], "elements": "Si O O Si O O Si O O O O O O O O O O O Si Si O Si O O O O Si Si O O Si O O Si Si O Si O Si Si O O O O Si Si O O O O O O O Si Si O O O Si Si Si O O Si O O O Si O O O Si O Hf Hf O Hf O O O Hf O O Hf O O O O O O Hf Hf Hf O O O O Hf O Hf Hf O O Hf Hf O O Hf O Hf Hf O Hf O Hf O Hf O O O O O Hf O O Hf O O O Hf O O O O O O O O O O O Hf O Hf Ge O Ge Ge O O Ge O O O Th O Ge O O O Th O O O Ge O O O", "tags": "110110010111001001101111011001000100010100000111100100100011011010001010111222122112212221121211222211121221122221121111221122121121211221221112111111111111111111111111", "positions_angstrom": [[3.146, 8.333, 10.268], [3.371, 6.919, 9.49], [6.627, 9.704, 5.269], [9.42, 1.733, 11.744], [8.857, 6.228, 11.509], [6.718, 4.893, 7.462], [4.509, 2.993, 8.176], [5.902, 2.882, 8.979], [7.6, 8.615, 7.56], [8.419, 2.051, 17.782], [4.271, 0.576, 13.994], [6.906, 9.815, 9.985], [5.556, 5.339, 5.125], [1.045, 4.351, 5.786], [3.979, 9.602, 9.66], [8.348, 3.036, 8.126], [1.243, 9.675, 5.4], [7.3, 4.72, 10.068], [10.22, 5.849, 10.703], [0.204, 8.68, 6.176], [3.745, 8.031, 11.756], [7.247, 10.102, 11.54], [1.751, 9.687, 14.447], [0.018, 6.857, 9.486], [4.457, 6.346, 7.245], [8.683, 0.313, 11.735], [5.849, 0.828, 13.747], [7.862, 9.688, 6.345], [9.864, 2.401, 6.089], [10.002, 4.463, 9.929], [4.021, 10.445, 8.285], [7.293, 3.114, 5.677], [2.915, 6.08, 5.152], [0.462, 3.206, 9.667], [3.371, 5.82, 8.308], [4.822, 3.277, 6.596], [7.117, 3.914, 8.706], [9.268, 9.029, 9.732], [1.555, 5.878, 6.042], [7.347, 6.132, 10.855], [3.652, 4.265, 8.725], [3.831, 10.454, 5.165], [1.917, 5.953, 7.623], [3.85, 1.557, 8.375], [6.113, 4.17, 6.124], [0.775, 2.994, 13.518], [6.152, 6.258, 11.924], [1.056, 5.741, 11.644], [6.102, 0.535, 12.184], [1.891, 1.73, 6.018], [5.171, 9.845, 7.304], [10.09, 1.97, 10.27], [8.015, 0.734, 6.834], [0.844, 2.901, 6.522], [2.216, 4.572, 11.661], [9.223, 9.119, 5.667], [2.683, 10.059, 7.45], [0.941, 3.118, 8.136], [0.221, 8.439, 9.309], [7.764, 8.678, 9.183], [2.395, 0.167, 5.963], [1.823, 3.488, 10.519], [2.975, 4.854, 16.715], [8.362, 2.306, 6.655], [1.564, 8.791, 10.169], [4.749, 7.971, 5.246], [0.517, 7.113, 5.784], [4.431, 6.442, 5.631], [7.238, 7.255, 9.7], [0.293, 8.938, 7.783], [8.372, 2.843, 12.338], [5.069, 9.499, 5.704], [10.38, 0.304, 16.234], [6.949, 2.108, 19.318], [4.239, 3.89, 18.166], [4.106, 9.292, 21.651], [5.223, 7.544, 21.94], [6.588, 0.541, 23.412], [0.659, 8.682, 17.545], [4.104, 5.797, 21.652], [5.221, 0.543, 21.937], [8.057, 7.636, 19.407], [0.226, 1.719, 12.733], [7.886, 9.286, 23.041], [4.106, 2.295, 21.65], [10.733, 7.512, 19.809], [9.356, 5.79, 21.652], [6.632, 2.287, 21.454], [9.03, 0.537, 23.462], [0.669, 2.7, 17.563], [6.952, 9.387, 19.398], [2.638, 9.291, 23.044], [1.541, 5.821, 19.374], [3.782, 4.045, 23.464], [8.615, 1.892, 15.043], [5.39, 4.143, 19.821], [9.03, 4.035, 23.461], [5.22, 4.045, 21.938], [9.035, 7.539, 23.468], [7.883, 2.286, 23.038], [1.606, 9.122, 19.273], [7.244, 8.715, 12.424], [6.795, 10.264, 14.694], [2.635, 2.293, 23.04], [0.306, 8.773, 15.523], [1.339, 4.043, 23.414], [9.357, 9.286, 21.651], [9.458, 7.485, 18.0], [0.177, 5.658, 17.888], [10.474, 7.538, 21.943], [10.47, 4.038, 21.938], [1.386, 9.282, 21.46], [7.886, 5.787, 23.041], [0.778, 0.5, 19.632], [4.478, 0.496, 17.871], [3.787, 7.545, 23.47], [1.556, 2.371, 19.431], [6.478, 10.372, 17.574], [7.84, 4.076, 19.35], [5.444, 0.557, 19.779], [6.634, 9.285, 21.456], [6.594, 7.539, 23.414], [8.216, 0.502, 16.45], [4.232, 9.324, 16.198], [6.589, 4.041, 23.412], [2.635, 5.794, 23.044], [5.597, 2.4, 17.745], [1.382, 2.287, 21.456], [7.938, 6.017, 17.463], [9.334, 3.877, 18.086], [6.633, 5.788, 21.456], [9.283, 9.167, 14.298], [1.383, 5.787, 21.458], [10.625, 3.902, 19.789], [3.347, 9.762, 18.82], [3.781, 0.544, 23.462], [9.355, 2.286, 21.648], [2.734, 0.873, 16.38], [1.344, 7.538, 23.419], [1.34, 0.543, 23.413], [8.043, 0.445, 19.785], [6.606, 5.927, 19.251], [5.57, 7.597, 19.781], [10.471, 0.537, 21.938], [8.168, 5.848, 15.634], [7.129, 7.295, 15.053], [7.638, 8.692, 14.131], [4.497, 6.56, 12.429], [9.722, 6.876, 15.718], [1.808, 7.202, 15.552], [3.242, 10.22, 15.067], [8.681, 9.076, 17.047], [6.188, 2.351, 14.107], [2.677, 7.19, 18.641], [3.945, 6.965, 16.37], [9.282, 4.375, 16.154], [1.076, 1.524, 16.317], [5.313, 5.637, 17.696], [2.159, 3.698, 13.026], [10.297, 4.23, 13.768], [0.91, 5.138, 15.604], [3.681, 5.206, 11.65], [3.263, 2.02, 18.529], [7.429, 4.747, 14.442], [7.834, 3.074, 14.028], [1.314, 2.612, 15.011], [4.317, 6.644, 14.149], [2.699, 4.21, 19.474]]}, "run_times": ["melt and quench of 2 cells with the learned potential PET-MAD, 64 runs (168 atoms): 2,076 to 5,942 s each on 4 vCPUs (AMD EPYC, Intel Xeon).", "r²SCAN relaxation, 127 runs (168 atoms): 163 to 1,431 s each on 16 vCPUs (AMD EPYC, Intel Xeon).", "HSE06 single point, 4 runs (168 atoms): 518 to 877 s each on 16 vCPUs (AMD EPYC, Intel Xeon)."]}